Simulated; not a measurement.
{"formula": "CaPb2TeO6", "space_group": "P2_1/c", "property": "relaxed structure and formation energy", "method": {"name": "r²SCAN", "program": "dft", "known_error": "On oxides and halides in our tests, it missed measured formation enthalpies by 0.07 eV per atom and volumes by 1% on average. Its competing phases and elements may have used any of our builds. Put on one zero, their energies agreed within 0.13 meV per atom in nine of ten, but about one magnetic run in fifty ended in another state."}, "notes": ["A learned potential took the relaxation's first steps, and DFT finished it. No distortion of lower symmetry was looked for, except any that an order of spins or orbitals brings, so the crystal may be unstable against one.", "The values with spin–orbit coupling rest on a further run, with no atom moved. All the others leave it out. In our tests on four compounds of Pb, formation energies lay 0.12 eV per atom below measured enthalpies on average without the coupling, and 0.03 below with it.", "The hull is built from a list of measured and predicted phases of these elements, in the same method. Most of those were relaxed by a learned potential and then loosely by DFT, which in a few left the potential's cell as it was.", "Without spin–orbit coupling, which lowers free atoms of Tl, Pb, Bi and Po, the cohesive energy is too high.", "A label such as O1 counts that element's sites, in the structure's order.", "The formation energy is relative to fcc Ca, fcc Pb, trigonal Te and O₂ molecules.", "The gap in r²SCAN is typically 20 to 30% too narrow, by our tests.", "With spin–orbit coupling a gap in r²SCAN is usually too narrow, so it needn't be nearer the real one than the gap without."], "structure": {"cell": {"a": 5.69, "b": 6.109, "c": 10.125, "beta": 124.31}, "sites": [["Ca", "2a", 0, 0, 0], ["Pb", "4e", 0.2249, 0.0536, 0.7292], ["Te", "2d", 0.5, 0, 0.5], ["O", "4e", 0.2147, 0.1854, 0.4907], ["O", "4e", 0.2524, 0.7557, 0.4566], ["O", "4e", 0.3234, 0.0423, 0.273]], "relaxed_in": "r²SCAN", "before_relaxation": {"source": "a calculated one from the Alexandria database", "space_group": "P2_1/c", "cell": {"a": 5.777, "b": 6.115, "c": 10.196, "beta": 124.28}, "sites": [["Ca", "2a", 0, 0, 0], ["Pb", "4e", 0.2314, 0.0463, 0.7356], ["Te", "2d", 0.5, 0, 0.5], ["O", "4e", 0.2014, 0.1827, 0.4796], ["O", "4e", 0.2623, 0.7447, 0.4544], ["O", "4e", 0.3392, 0.0369, 0.2724]]}}, "values": {"formation_energy_eV_per_atom": -1.722, "energy_above_hull_meV_per_atom": 9, "cohesive_energy_eV_per_atom": 4.43, "band_gap_eV": 3.56, "gap_is_direct": false, "least_direct_gap_eV": 3.63, "density_g_per_cm3": 7.75, "volume_Å3_per_atom": 14.54, "magnetic_order": "none", "formation_energy_with_spin_orbit_eV_per_atom": -1.65, "band_gap_with_spin_orbit_eV": 3.25, "least_direct_gap_with_spin_orbit_eV": 3.31, "dimensions_of_bonding": 3, "is_polar": false, "nearest_neighbours_Å": {"Te–O": 1.93, "Ca–O": 2.31, "Pb–O": 2.51}, "neighbours": {"Ca": "6 O (2 at 2.31, 2 at 2.32 and 2 at 2.33 Å) [CaO₆ octahedron, angles 81 to 99°]", "Pb": "6 O at 2.51 to 2.91 Å [3 more O at 3.12 to 3.16 Å]", "Te": "6 O (2 at 1.93 and 4 at 1.94 Å) [TeO₆ octahedron]", "O1": "1 Te at 1.94 Å, 1 Ca at 2.31 Å and 2 Pb at 2.51 and 2.66 Å", "O2": "1 Te at 1.93 Å, 1 Ca at 2.33 Å and 2 Pb at 2.55 and 2.91 Å", "O3": "1 Te at 1.94 Å, 1 Ca at 2.32 Å and 2 Pb at 2.51 and 2.65 Å"}, "shortest_distances_of_other_pairs_Å": {"Ca–Pb": 3.33, "Pb–Pb": 3.89}, "lowest_mixture_of_other_formulas": [{"formula": "Pb2TeO5", "space_group": "C2/c", "share_of_atoms": 0.356, "formation_energy_eV_per_atom": -1.255, "structure_is_from": "the Materials Project"}, {"formula": "Ca3TeO6", "space_group": "P2_1/c", "share_of_atoms": 0.333, "formation_energy_eV_per_atom": -2.618, "structure_is_from": "the Materials Project"}, {"formula": "Pb5TeO8", "space_group": "P2_1/c", "share_of_atoms": 0.311, "formation_energy_eV_per_atom": -1.269, "structure_is_from": "the Materials Project"}], "energy_above_that_mixture_meV_per_atom": -8}, "measured": ["Measured on CaPb2TeO6 (monoclinic): density 7.888 g/cm³ (X-ray density)."], "notes_on_the_results": {"notes": ["Through its 6 O, Ca shares faces with 2 Pb, and corners with 6 Pb and 6 Te. Through its 6 O, Pb shares a face with 1 Ca, edges with 1 Pb and 2 Te, and corners with 3 Ca, 4 Pb (Pb–O–Pb 99 to 110°) and 2 Te. Through its 6 O, Te shares edges with 4 Pb, and corners with 6 Ca and 4 Pb.", "The crystal lies 9 meV per atom above another structure of this formula, one from OQMD in space group P2_1/c too but with its atoms arranged differently. That structure has a formation energy of −1.730 eV per atom and 14.4 Å³ per atom, and is listed with 40 atoms in its primitive cell. On its own mesh of k-points, that structure's gap is 3.5 eV in r²SCAN.", "No moments survive from a start with parallel spins.", "The band gap is indirect, from a point near k = (0, 0.3, 0) to the zone-boundary point k = (0.5, 0.5, −0.5). The least direct gap lies at the zone-boundary point k = (0.5, 0.5, −0.5). Here k is in the reciprocal axes of the conventional cell."]}, "run_times": {"relaxation_and_ground_state": ["The learned potential PET-MAD, first guess at the structure, which DFT may not use (20 atoms): 8 s on 4 vCPUs (AMD EPYC).", "r²SCAN single point, 2 runs (20 atoms): 12 s (24 k-points) and 30 s (36 k-points, spin-polarised) on 4 vCPUs (Intel Xeon).", "r²SCAN single point (20 atoms, 140 k-points): 20 s on 16 vCPUs (Intel Xeon).", "r²SCAN relaxation (20 atoms, 36 k-points, 7 steps): 9 s on 16 vCPUs (Intel Xeon).", "r²SCAN single point with band energies, 2 runs (20 atoms, 36 k-points): 12 s (bands at 38 k-points) and 23 s (bands at 96 k-points) on 16 vCPUs (Intel Xeon).", "r²SCAN+SOC single point with band energies, 2 runs (20 atoms, 24 k-points): 11 s (with a search for the band edges over many further k-points) and 17 s (bands at 13 k-points) on 16 vCPUs.", "Together these used 28 vCPU-minutes."]}}